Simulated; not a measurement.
{"formula": "InWO2", "space_group": "C2/m", "property": "shifts of the vibrations at Γ with pressure", "method": {"name": "harmonic modes at Γ, from force constants by displacements in r²SCAN+U, in cells with 2% less and more volume, with the shape and atoms relaxed, in the same magnetic order", "program": "The DFT code, with our own scripts for the modes and their slopes", "known_error": "In our only test on a metal, Sb, the slope was nearly twice the measured one, while in 14 insulators without moments, half of 62 measured slopes, all under 10 cm⁻¹ per GPa, were met within 0.4."}, "notes": ["A Grüneisen parameter is −d ln ν/d ln V, and a slope is that times the frequency over the bulk modulus, both at zero pressure and 0 K.", "Under 50 cm⁻¹ neither a Grüneisen parameter nor a slope counts as a value, since a small error in the forces can change them much.", "In our tests, two codes' Grüneisen parameters differed by up to 0.15 for lines above 170 cm⁻¹, and mostly by up to 0.4 for those from 90 to 150, and none under 90 was compared. For a line near 90 cm⁻¹ that pressure softens fast, they were −5.9 and −4.4.", "In our tests on 20 non-magnetic metals in r²SCAN, 1.5 times the k-points along each axis changed the highest line's Grüneisen parameter by 3% or less in 18, and by 10 and 14% in the other two.", "The cell's angles change too, so the axes' changes needn't add up to the volume's.", "The k-points can move a metal's low modes far: in our tests a denser mesh raised one by half in one metal, and made a large imaginary one real in another.", "The values leave out spin–orbit coupling.", "The remaining notes are on the crystal's structure and ground state.", "The magnetic orders were compared without spin–orbit coupling, which is strong on W, and can change which is lowest.", "r²SCAN+U can choose the wrong magnetic order, or give one to a crystal that really has none."], "caution": "Some of these results are doubtful; see the notes after them.", "structure": {"cell": {"a": 5.269, "b": 3.319, "c": 6.947, "beta": 103.09}, "sites": [["In", "2a", 0, 0, 0], ["W", "2d", 0, 0.5, 0.5], ["O", "4i", 0.1034, 0, 0.3409]], "relaxed_in": "r²SCAN+U (U = 3 eV on W)", "starting_structure": "a calculated one from the Alexandria database"}, "values": {"highest_mode_slope_cm-1_per_GPa": 8.7, "highest_mode_gruneisen_parameter": 1.56, "least_gruneisen_parameter_of_modes_from_50_cm-1": 0.09, "modes": [{"frequency_cm-1": 43, "symmetry": "Au", "allowed_in": "infrared", "gruneisen_parameter": null, "slope_cm-1_per_GPa": null, "kinetic_energy_and_motion": "In 65%, W 30%"}, {"frequency_cm-1": 45, "symmetry": "Bu", "allowed_in": "infrared", "gruneisen_parameter": null, "slope_cm-1_per_GPa": null, "kinetic_energy_and_motion": "In 65%, W 30%"}, {"frequency_cm-1": 158, "symmetry": "Bu", "allowed_in": "infrared", "gruneisen_parameter": 4.0, "slope_cm-1_per_GPa": 7.5, "kinetic_energy_and_motion": "In 65%, W 31%"}, {"frequency_cm-1": 411, "symmetry": "Bu", "allowed_in": "infrared", "gruneisen_parameter": 1.08, "slope_cm-1_per_GPa": 5.2, "kinetic_energy_and_motion": "O 86%; stretches W–O"}, {"frequency_cm-1": 415, "symmetry": "Ag", "allowed_in": "Raman", "gruneisen_parameter": 2.25, "slope_cm-1_per_GPa": 10.9, "kinetic_energy_and_motion": "O 100%"}, {"frequency_cm-1": 447, "symmetry": "Au", "allowed_in": "infrared", "gruneisen_parameter": 0.87, "slope_cm-1_per_GPa": 4.6, "kinetic_energy_and_motion": "O 86%; stretches W–O"}, {"frequency_cm-1": 464, "symmetry": "Bg", "allowed_in": "Raman", "gruneisen_parameter": 0.59, "slope_cm-1_per_GPa": 3.2, "kinetic_energy_and_motion": "O 100%; stretches W–O"}, {"frequency_cm-1": 465, "symmetry": "Ag", "allowed_in": "Raman", "gruneisen_parameter": 0.09, "slope_cm-1_per_GPa": 0.5, "kinetic_energy_and_motion": "O 100%; stretches W–O"}, {"frequency_cm-1": 474, "symmetry": "Bu", "allowed_in": "infrared", "gruneisen_parameter": 1.56, "slope_cm-1_per_GPa": 8.7, "kinetic_energy_and_motion": "O 86%; stretches W–O"}], "bulk_modulus_GPa": 85, "percent_change_of_axes_for_1_percent_of_volume": {"a": 0.62, "b": 0.28, "c": 0.17}}, "ground_state": {"method": "r²SCAN+U", "program": "dft", "energy_above_hull_meV_per_atom": 268, "magnetic_order": "antiferromagnetic"}, "notes_on_the_results": {"notes": ["If it's really a metal, free electrons largely hide the infrared lines.", "A separate calculation of its harmonic spectrum, by frozen waves, found no imaginary mode at its own wavevectors.", "The remaining notes are on the crystal's structure and ground state.", "The crystal's relaxation began in space group R-3m with 4 atoms in the primitive cell, and didn't keep that symmetry.", "The lowest calculated mixture of competing phases rests on the fitted energy of W, with which that metal's compounds are usually off by 0.1 eV for each of its atoms, and seldom by over 0.3. Alloys and other metal-rich compounds of W are left out in r²SCAN+U, and one of them might lower the mixture.", "Against the structure on which the magnetic orders were first compared, the lowest one's relaxation strains the crystal by up to 7.5% and shifts atoms by up to 0.12 Å.", "A U works against bonds between atoms of Mo or W, and favours moments in their place. In this crystal, atoms of Mo or W have moments, and their polyhedra share edges or faces. Not all such neighbours really bond. But if these do, their moments, their couplings and the gap may be false, and a form with shorter bonds may be more stable. An oxide may also seem much more stable than it is: of 36 with such moments, the U lowered the energy above the hull in 28, and by over 100 meV per atom in 11.", "The crystal comes out as a metal with its U, which suits insulators: a U favours moments, and an order of charges or orbitals that would open a gap can be missed."]}, "run_times": {"this_property": ["r²SCAN+U relaxation in a fixed cell, 9 runs (8 atoms, 770 k-points, spin-polarised): from 20 s to 34 s (both of those: 1 step) on 16 vCPUs, summing to 4.2 min.", "r²SCAN+U finite-difference Γ-point phonons with their ground state, 3 runs (8 atoms, 770 k-points, spin-polarised): 14 to 22 min each on 16 vCPUs (Intel Xeon), summing to 56 min.", "Together these used 16 vCPU-hours."]}}